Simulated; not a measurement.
{"formula": "PbZrO3", "space_group": "Amm2", "property": "quasiparticle band gap", "method": {"name": "G₀W₀ from r²SCAN, without phonons or spin–orbit coupling, but for the values that name the coupling", "program": "dft", "known_error": "In our tests on 47 oxides of early transition metals, G₀W₀ from r²SCAN was nearly always too wide: by 0.3 eV on average against ten band gaps, and by 1.2 against 37 edges of absorption. With Ti, V or Cr that is probably partly because our basis is incomplete."}, "notes": ["For the gap with spin–orbit coupling, each band edge is moved as the coupling moves it in r²SCAN.", "The DFT code gives the quasiparticle levels, and our own scripts extrapolate them in plane waves and k-points and interpolate them onto a denser mesh of k-points.", "Coordinates of k are in the reciprocal axes of the conventional cell.", "The remaining notes are on the crystal's structure and ground state.", "A real form can lie above another if it is made at high pressure or temperature. DFT can also misrank two forms, as r²SCAN puts rutile above anatase, and hcp Co above bcc."], "caution": "The crystal's structure or ground state is in some doubt; see the notes after the results.", "structure": {"cell": {"a": 4.134, "b": 5.894, "c": 6.024}, "sites": [["Pb", "2a", 0, 0, 0], ["Zr", "2b", 0.5, 0, 0.4408], ["O", "2a", 0, 0, 0.389], ["O", "4e", 0.5, 0.2342, 0.1516]], "relaxed_in": "r²SCAN", "starting_structure": "a calculated one from the Materials Project"}, "values": {"band_gap_eV": 3.99, "gap_type": "indirect", "valence_top_at": "zone-boundary point k = (0.5, 0, 0)", "conduction_bottom_at": "zone-boundary point k = (0, 0.5, 0.5)", "least_direct_gap_eV": 4.27, "least_direct_gap_at": "zone-boundary point k = (0, 0.5, 0.5)", "numerical_error_eV": 0.07, "quasiparticle_weight_at_valence_top": 0.77, "quasiparticle_weight_at_conduction_bottom": 0.83, "gap_between_the_same_states_in_r²SCAN_eV": 3.12, "gap_between_the_same_states_with_bare_exchange_eV": 10.0, "band_gap_with_spin_orbit_eV": 3.72, "least_direct_gap_with_spin_orbit_eV": 4.0}, "ground_state": {"method": "r²SCAN", "program": "dft", "energy_above_hull_meV_per_atom": 41, "band_gap_eV": 3.12, "band_gap_with_spin_orbit_eV": 2.84, "magnetic_order": "none"}, "notes_on_the_results": {"notes": ["On 128 k-points, with the screening and the empty bands cut off at 100 eV, G₀W₀'s gap is an unconverged 3.55 eV. Extrapolating the mesh, from 32 and 128 points, changes that by 0.00 eV. Extrapolating the basis, by runs with harder PAW files and cutoffs of up to 400 eV on a coarser mesh, and by a remainder that is fitted to higher cutoffs in small cells, changes it by +0.45 eV. The numerical error is about ±0.07 eV, mostly from the basis.", "The remaining notes are on the crystal's structure and ground state.", "Another structure of this formula, a measured one (COD 2003071) in space group Pbam, lies 8 meV per atom below the crystal."]}, "run_times": {"this_property": ["G₀W₀@r²SCAN quasiparticle energies with their ground state, 6 runs (5 atoms): from 6 s (2×2×2 k-mesh, 189 bands, 100 eV screening cutoff) to 50 s (2×2×2 k-mesh, 1,359 bands, 400 eV screening cutoff) on 4 vCPUs, summing to 2.3 min.", "r²SCAN single point with band energies, 2 runs (5 atoms, 128 k-points): 5 s (bands at 27 k-points) and 6 s (bands at 2 k-points) on 4 vCPUs (AMD EPYC).", "r²SCAN+SOC single point with band energies (5 atoms, 128 k-points, with a search for the band edges over many further k-points): 7 s on 16 vCPUs (AMD EPYC).", "Together these used 12 vCPU-minutes."]}}